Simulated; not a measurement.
{"formula": "TmCuGe", "space_group": "P6_3/mmc", "property": "surface energy and work function", "of": {"face": "(1 0 -1 0)", "termination": "CuGe, with 2 Tm at 1.20 Å beneath it as cut"}, "method": {"name": "r²SCAN on a slab", "program": "our DFT code", "known_error": "In our r²SCAN tests, work functions were 0.2 eV too low on average and up to 0.7 (37 faces of 16 crystals), and five elements' mean surface energies within 21% of measurement; compounds' are untested."}, "notes": ["The surface stress is rough: in our test on one face of a metal, it went from 0.8 to 1.9 N/m with the mesh and the thickness.", "The cut breaks 13.1 Cu–Ge (2.40 Å), 13.1 Tm–Cu (3.02 Å) and 13.1 Tm–Ge (3.02 Å) bonds per nm², for the two new faces together.", "The slab is bare and stoichiometric. A learned potential (PET-OMat) chose its cut and starting positions, from which r²SCAN relaxed it, with its middle held. A reconstruction may have been missed, and no other thickness was tried.", "The remaining notes are on the crystal's structure and ground state.", "A real form can lie above another if it is made at high pressure or temperature. DFT can also misrank two forms, as r²SCAN puts rutile above anatase, and hcp Co above bcc.", "Tm is calculated as trivalent, with its 4f electrons held in the core, so their moment and levels are left out. Its PAW file is pslibrary's, regenerated with an added f projector that was set by agreement with VASP."], "caution": "The crystal's structure or ground state is in some doubt; see the notes after the results.", "structure": {"cell": {"a": 4.153, "c": 7.331}, "sites": [["Tm", "2a", 0, 0, 0], ["Cu", "2c", "1/3", "2/3", 0.25], ["Ge", "2d", "1/3", "2/3", 0.75]], "relaxed_in": "r²SCAN", "starting_structure": "a calculated one from the Materials Project", "slab": {"atoms": 24, "thickness_A": 14.4, "surface_cell": {"a": 4.15, "b": 7.33, "gamma": 90.0}}}, "values": {"surface_energy_J_per_m2": 1.98, "work_function_eV": 4.83, "tensile_surface_stress_averaged_over_directions_N_per_m": 2.2, "outer_atoms_move_out_from_slab_middle_A": {"Cu": -0.04, "Ge": 0.02}}, "ground_state": {"method": "r²SCAN", "program": "our DFT code", "energy_above_hull_meV_per_atom": 12, "magnetic_order_without_4f_moments": "none"}, "notes_on_the_results": {"notes": ["Another cut of this face gives 1.84 J/m².", "The remaining notes are on the crystal's structure and ground state.", "The crystal lies 12 meV per atom above another structure of this formula, one built by analogy with a form of ErCuGe, in space group P6_3mc."]}, "run_times": {"this_property": ["The learned potential PET-OMat, first guess at the structure, which DFT may not use (6 atoms): 9 s on 4 vCPUs (AMD EPYC).", "The learned potential PET-OMat, screening and relaxations of candidate slabs, 3 runs (at most 112 atoms): from 26 s (1 face) to 4.4 min (13 faces) on 16 vCPUs (AMD EPYC), summing to 6.8 min.", "Our DFT code, r²SCAN relaxation in a fixed cell, 5 runs (cell with vacuum): from 30 s (30 atoms, 36 k-points, 5 steps) to 73 s (24 atoms, 45 k-points, 6 steps) on 16 vCPUs, summing to 4.2 min.", "Our DFT code, r²SCAN single point, 5 runs: from 31 s (12 atoms, 1,008 k-points) to 96 s (24 atoms, 112 k-points, cell with vacuum) on 16 vCPUs (Intel Xeon), summing to 6.0 min.", "Our DFT code, r²SCAN single point, 4 runs: from 22 s (6 atoms, 1,764 k-points) to 2.8 min (6 atoms, 2,184 k-points) on 4 vCPUs (Intel Xeon), summing to 5.8 min.", "Together these used 4.9 vCPU-hours.", "These runs were for 5 cuts of its faces together."]}}